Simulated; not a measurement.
{"formula": "Ca2Bi2O2S3", "space_group": "C2/m", "property": "phonon spectrum", "method": {"name": "harmonic phonons by finite displacements in r²SCAN", "program": "The DFT code for the forces and phonopy 4.13 for the interpolation, with our own scripts for the force constants and sums", "known_error": "In our tests of r²SCAN on insulators without moments, the highest optical frequency at Γ, without any longitudinal shift, was typically 1.3% from the measured one (91 crystals) and the entropy at 298 K 1.2% (62), with nine in ten within about 6 and 4%, but one soft polar mode was 30% too low."}, "notes": ["The force constants are from frozen waves at 6 distinct wavevectors, on a superlattice that is at least 7 Å across.", "The LO–TO splitting is from Born charges and ε∞ found by perturbation theory with r²SCAN.", "The optical frequencies at Γ are without the shift of the longitudinal modes.", "On a superlattice under 10 Å across the displacements may be off by 5% or more, since it has few of the long waves on which they rest.", "The sums over the modes are given whether or not the crystal survives to each temperature, and leave out anharmonicity and thermal expansion.", "An instability between the calculated wavevectors could be missed, as could a weak one to a uniform strain.", "The Debye temperature is that of a Debye spectrum with the same mean frequency, and can lie far from the usual one, which rests on the sound waves.", "The dispersion's lines are in the reciprocal axes of the conventional cell, and run from Γ up to the wave that doubles the primitive cell. A point with * is interpolated, which is least sure for the lowest branches, and can make a real mode imaginary. At ζ = 0 the longitudinal modes have their shift for that direction. On a superlattice under 10 Å across, a low mode with * can be off by half or more, as one was in our test of HfVGe.", "Wavevectors q are in the reciprocal axes of the conventional cell.", "The vibrations are calculated without spin–orbit coupling, which can shift them with such heavy atoms.", "The remaining notes are on the crystal's structure and ground state.", "Without spin–orbit coupling, the gap in r²SCAN of a compound of Pb, Bi or Po can be far wider than the real one, as it is in PbTe and Bi₂Te₃.", "With spin–orbit coupling a gap in r²SCAN is usually too narrow, so it needn't be nearer the real one than the gap without."], "structure": {"cell": {"a": 12.805, "b": 3.916, "c": 9.927, "beta": 127.9}, "sites": [["Ca", "4i", 0.1068, 0, 0.361], ["Bi", "4i", 0.292, 0, 0.8559], ["O", "4i", 0.2901, 0, 0.6406], ["S", "2a", 0, 0, 0], ["S", "4i", 0.3955, 0, 0.2637]], "relaxed_in": "r²SCAN", "starting_structure": "a calculated one, made by putting other elements into a structure from the Materials Project or the Crystallography Open Database and relaxing it with the learned potential PET-OMat"}, "values": {"has_imaginary_modes": false, "highest_frequency_cm-1": 573, "optical_frequencies_at_gamma_cm-1": [60, 74, 80, 84, 99, 115, 133, 141, 156, 168, 187, 188, 206, 216, 234, 252, 259, 268, 292, 313, 314, 373, 472, 556], "highest_longitudinal_frequency_at_gamma_cm-1": 573, "frequencies_at_zone_boundary_cm-1": {"q = (0, 0, 1/2)": [23, 36, 49, 56, 65, 76, 84, 105, 116, 118, 155, 166, 166, 174, 188, 217, 233, 243, 253, 253, 278, 292, 313, 317, 381, 542, 560], "q = (1, 0, 0)": [33, 53, 55, 57, 82, 93, 95, 107, 122, 125, 132, 151, 159, 187, 188, 191, 229, 231, 247, 273, 292, 308, 313, 320, 395, 486, 565], "q = (1, 0, 1/2)": [39, 47, 58, 60, 62, 90, 101, 107, 108, 119, 121, 158, 169, 178, 193, 205, 225, 230, 264, 276, 290, 292, 313, 322, 392, 500, 560], "q = (1/2, 1/2, 0)": [52, 60, 71, 79, 82, 85, 107, 116, 141, 153, 167, 169, 175, 182, 202, 212, 225, 238, 246, 253, 266, 318, 323, 339, 344, 508, 512], "q = (1/2, 1/2, 1/2)": [52, 60, 65, 69, 78, 103, 105, 114, 144, 155, 162, 168, 175, 177, 195, 222, 229, 235, 244, 249, 268, 319, 323, 340, 340, 510, 513]}, "dispersion_cm-1": {"(ζ, 0, 0)": {"ζ = 0": [0, 0, 0, 60, 74, 80, 84, 99, 115, 133, 148, 156, 173, 187, 188, 215, 234, 252, 259, 267, 292, 294, 313, 314, 413, 478, 556], "ζ = 1/2*": [32, 40, 53, 57, 62, 79, 96, 104, 115, 116, 137, 162, 164, 185, 191, 214, 232, 232, 257, 269, 292, 298, 313, 319, 406, 482, 563], "ζ = 1": [33, 53, 55, 57, 82, 93, 95, 107, 122, 125, 132, 151, 159, 187, 188, 191, 229, 231, 247, 273, 292, 308, 313, 320, 395, 486, 565]}, "(0, ζ, 0)": {"ζ = 0": [0, 0, 0, 60, 74, 80, 84, 112, 115, 141, 156, 168, 187, 188, 205, 216, 234, 237, 252, 259, 268, 313, 314, 360, 373, 472, 556], "ζ = 1/2*": [52, 59, 68, 79, 80, 95, 101, 120, 143, 152, 162, 170, 175, 184, 191, 224, 233, 235, 240, 248, 267, 320, 322, 340, 344, 509, 511], "ζ = 1": [33, 53, 55, 57, 82, 93, 95, 107, 122, 125, 132, 151, 159, 187, 188, 191, 229, 231, 247, 273, 292, 308, 313, 320, 395, 486, 565]}, "(0, 0, ζ)": {"ζ = 0": [0, 0, 0, 60, 74, 84, 97, 99, 115, 133, 141, 156, 170, 187, 188, 212, 234, 251, 252, 259, 272, 292, 313, 314, 377, 556, 556], "ζ = 1/4*": [11, 22, 43, 56, 69, 76, 93, 101, 117, 124, 147, 162, 169, 180, 188, 215, 234, 247, 252, 256, 275, 292, 313, 316, 379, 547, 560], "ζ = 1/2": [23, 36, 49, 56, 65, 76, 84, 105, 116, 118, 155, 166, 166, 174, 188, 217, 233, 243, 253, 253, 278, 292, 313, 317, 381, 542, 560]}}, "density_of_states": {"bin_width_cm-1": 40, "percent_of_modes": [1, 17, 12, 9, 14, 14, 9, 7, 6, 2, 0, 0, 4, 3, 0]}, "mean_frequency_cm-1": 206, "mean_frequency_by_element_cm-1": {"Ca": 192, "Bi": 91, "O": 368, "S": 186}, "debye_temperature_of_the_mean_frequency_K": 396, "widest_gap_cm-1": 56, "branch_groups": [{"branches": 25, "range_cm-1": [0, 416], "kinetic_energy_percent": {"S": 36, "Ca": 24, "Bi": 24, "O": 16}}, {"branches": 2, "range_cm-1": [472, 573], "kinetic_energy_percent": {"O": 94}}], "zero_point_energy_meV_per_atom": 38.4, "vibrational_free_energy_meV_per_atom": {"50 K": 38, "100 K": 34, "200 K": 16, "298 K": -12, "600 K": -138, "1000 K": -364}, "vibrational_entropy_J_per_K_mol_atoms": {"50 K": 3.8, "100 K": 10.8, "200 K": 22.8, "298 K": 31.4, "600 K": 47.8, "1000 K": 60.4}, "isochoric_heat_capacity_J_per_K_mol_atoms": {"50 K": 6.7, "100 K": 13.8, "200 K": 20.3, "298 K": 22.5, "600 K": 24.3, "1000 K": 24.7}, "isochoric_specific_heat_at_298_K_J_per_g_K": 0.323, "mean_on_site_force_constant_N_per_m": {"Ca": 98, "Bi": 156, "O": 141, "S": 75}, "rms_displacement_along_one_axis_at_298_K_Å": {"Ca": 0.097, "Bi": 0.093, "O": 0.097, "S": 0.124}, "rms_displacement_along_one_axis_at_0_K_Å": {"Ca": 0.051, "Bi": 0.034, "O": 0.059, "S": 0.06}, "rms_displacement_by_axis_at_298_K_Å": {"Ca": {"a": 0.103, "b": 0.092, "c": 0.109}, "Bi": {"a": 0.1, "b": 0.085, "c": 0.092}, "O": {"a": 0.105, "b": 0.095, "c": 0.096}, "S": {"a": 0.115, "b": 0.092, "c": 0.166}}}, "ground_state": {"method": "r²SCAN", "program": "dft", "energy_above_hull_meV_per_atom": 13, "magnetic_order": "none"}, "notes_on_the_results": {"notes": ["The zone's boundary is listed only where a wave doubles the cell. The softest mode there has 68% of its kinetic energy on Bi and 20% on S, and moves the atoms mostly along a. S moves furthest."]}, "run_times": {"this_property": ["r²SCAN single point, 21 runs (9 atoms, 128 k-points): 20 to 34 s each on 4 vCPUs (AMD EPYC), summing to 9.2 min.", "r²SCAN single point, 60 runs (18 atoms, 64 k-points): 11 to 19 s each on 16 vCPUs, summing to 15 min.", "r²SCAN DFPT permittivity and Born charges with their ground state (9 atoms, 81 k-points, further k-points of its own for the field's response): 23 s on 16 vCPUs (AMD EPYC).", "phonopy, phonon spectrum and thermal properties from given force constants (9 atoms): 3 s on 4 vCPUs (Intel Xeon).", "phonopy, phonon density of states from given force constants (9 atoms): 2 s on 4 vCPUs (Intel Xeon).", "phonopy, phonon dispersion from given force constants (9 atoms): 1 s on 4 vCPUs (Intel Xeon).", "Together these used 4.6 vCPU-hours."]}}